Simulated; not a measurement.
{"formula": "C15H14O2S", "space_group": "P-1", "property": "spin–orbit splittings at the band edges", "method": {"name": "r²SCAN with spin–orbit coupling", "program": "dft", "known_error": "In our tests on 11 semiconductors with no atom heavier than tellurium, r²SCAN's split-off energies were typically 5% under the measured ones (in Carrier and Wei, arXiv:cond-mat/0403409), while its gaps are usually too narrow, and its spin splittings have had only one test against measurement (Sakano et al., arXiv:1205.3005)."}, "notes": ["The bands, and so the gap, were made self-consistent with spin–orbit coupling, with no atom moved.", "The crystal has an inversion, which with time reversal keeps every level twofold, so no band's spins are split.", "Coordinates of k are in the reciprocal axes of the conventional cell.", "The remaining notes are on the crystal's structure and ground state.", "In a crystal of molecules, the gap in r²SCAN+rVV10 was typically 35 to 45% narrower than by G₀W₀ in our tests."], "values": {"r²SCAN_gap_without_the_coupling_eV": 2.07, "r²SCAN_gap_with_the_coupling_eV": 2.07, "valence_top_at": "near k = (0.42, −0.25, 0.33)", "conduction_bottom_at": "near k = (−0.21, 0.23, 0.4)", "valence_spin_splitting_meV": 0, "valence_spin_splitting_coefficient_α_eV_Å": 0, "conduction_spin_splitting_meV": 0, "conduction_spin_splitting_coefficient_α_eV_Å": 0}, "structure": {"cell": {"a": 7.264, "b": 7.734, "c": 12.103, "alpha": 97.98, "beta": 92.53, "gamma": 116.44}, "sites": [["C", "2i", 0.155, 0.048, 0.3537], ["C", "2i", 0.1562, 0.2115, 0.3167], ["C", "2i", 0.1765, 0.9093, 0.2778], ["C", "2i", 0.1818, 0.2365, 0.2063], ["C", "2i", 0.2034, 0.929, 0.165], ["C", "2i", 0.2091, 0.0989, 0.1301], ["C", "2i", 0.2211, 0.7745, 0.0929], ["C", "2i", 0.2579, 0.7581, 0.9843], ["C", "2i", 0.2704, 0.5829, 0.931], ["C", "2i", 0.267, 0.6835, 0.7381], ["C", "2i", 0.2756, 0.7308, 0.5323], ["C", "2i", 0.2843, 0.5575, 0.8098], ["C", "2i", 0.2839, 0.632, 0.6282], ["C", "2i", 0.3166, 0.4078, 0.7512], ["C", "2i", 0.3497, 0.2498, 0.7915], ["H", "2i", 0.135, 0.0294, 0.4402], ["H", "2i", 0.1365, 0.3208, 0.3745], ["H", "2i", 0.1705, 0.7783, 0.304], ["H", "2i", 0.1484, 0.6344, 0.4666], ["H", "2i", 0.183, 0.3632, 0.1769], ["H", "2i", 0.2, 0.6502, 0.1328], ["H", "2i", 0.2064, 0.1389, 0.8147], ["H", "2i", 0.2443, 0.2465, 0.0095], ["H", "2i", 0.2415, 0.8091, 0.7665], ["H", "2i", 0.252, 0.8583, 0.5626], ["H", "2i", 0.2799, 0.8728, 0.9372], ["H", "2i", 0.4046, 0.177, 0.7268], ["H", "2i", 0.4194, 0.7813, 0.4934], ["H", "2i", 0.4632, 0.3107, 0.8662], ["O", "2i", 0.2406, 0.1224, 0.0243], ["O", "2i", 0.269, 0.4594, 0.9873], ["S", "2i", 0.323, 0.4251, 0.6119]], "relaxed_in": "r²SCAN+rVV10", "starting_structure": "a measured one from the Crystallography Open Database"}, "ground_state": {"method": "r²SCAN+rVV10", "program": "dft", "energy_above_hull_meV_per_atom": 173, "magnetic_order": "none"}, "notes_on_the_results": {"notes": ["Without the coupling, neither edge is a threefold level that lies clear of the other bands, so no split-off energy is given.", "The remaining notes are on the crystal's structure and ground state.", "Its volume ends 8% smaller than in the measured structure from which it began. The calculation leaves out thermal and zero-point expansion."]}, "run_times": {"this_property": ["r²SCAN single point, 2 runs (64 atoms): 12 s (18 k-points) and 60 s (75 k-points) on 16 vCPUs (Intel Xeon).", "r²SCAN single point with band energies, 3 runs (64 atoms, 18 k-points): from 11 s (bands at 15 k-points) to 30 s (bands at 90 k-points) on 16 vCPUs (Intel Xeon), summing to 69 s.", "r²SCAN+SOC single point with band energies (64 atoms, 18 k-points, with a search for the band edges over many further k-points): 35 s on 16 vCPUs (Intel Xeon).", "Together these used 47 vCPU-minutes."]}}